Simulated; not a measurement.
{"formula": "NaAlSe2", "space_group": "C2/c", "property": "band gap", "method": {"name": "HSE06, without phonons or spin–orbit coupling, but for the values that name the coupling", "program": "dft", "known_error": "In our tests on 150 semiconductors to which it gave 1 to 4 eV, HSE06 missed the measured gap by 0.3 eV on average, and was up to about 1 eV too narrow in ionic ones."}, "caution": "The crystal's structure or ground state is in some doubt; see the notes after the results.", "values": {"band_gap_eV": 3.35, "gap_type": "direct", "valence_top_at": "Γ", "conduction_bottom_at": "Γ", "least_direct_gap_eV": 3.35, "band_gap_with_spin_orbit_eV": 3.35}, "structure": {"cell": {"a": 10.816, "b": 10.695, "c": 14.115, "beta": 101.3}, "sites": [["Na", "8f", 0.0627, 0.2143, 0.383], ["Na", "8f", 0.2245, 0.4359, 0.1267], ["Al", "8f", 0.096, 0.1832, 0.652], ["Al", "8f", 0.148, 0.4309, 0.8506], ["Se", "4e", 0, 0.4369, 0.25], ["Se", "4e", 0, 0.9548, 0.25], ["Se", "8f", 0.0557, 0.3034, 0.9558], ["Se", "8f", 0.207, 0.0673, 0.5495], ["Se", "8f", 0.2455, 0.193, 0.2483]], "relaxed_in": "r²SCAN", "starting_structure": "a measured one from the Crystallography Open Database"}, "ground_state": {"method": "r²SCAN", "program": "dft", "energy_above_hull_meV_per_atom": 0, "band_gap_eV": 3.04, "magnetic_order": "none"}, "notes_on_the_results": {"notes": ["Spin–orbit coupling doesn't change the gap in r²SCAN on this structure, and so is taken not to change HSE06's.", "The remaining notes are on the crystal's structure and ground state.", "The crystal's relaxation moved far from the starting structure."]}, "run_times": {"this_property": ["HSE06 single point with band energies (32 atoms, 9 k-points, bands at 5 k-points): 28 s on 32 vCPUs (AMD EPYC).", "r²SCAN+SOC single point with band energies (32 atoms, 16 k-points, with a search for the band edges over many further k-points): 48 s on 16 vCPUs (AMD EPYC).", "Together these used 28 vCPU-minutes.", "Of these, the runs added for a study of the band edges with spin–orbit coupling (methods run: r²SCAN+SOC) used 13 vCPU-minutes.", "A calculation may also rest on runs that weren't added for it."]}}